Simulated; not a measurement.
{"formula": "NaCuPO4", "space_group": "P2_1/c", "property": "band gap and magnetic moments under pressure", "method": {"name": "r²SCAN, from cells of slightly less and more volume with the shape and atoms relaxed, at 0 K", "program": "dft", "known_error": "In our tests of r²SCAN on nine mostly stiff crystals without moments, the gap's dE/d ln V was on average 1.0 eV from the measured one and its dE/dP 7 meV per GPa, though a soft crystal's error per GPa can be many times that, and those tests say nothing of a magnet's slopes."}, "notes": ["The remaining notes are on the crystal's structure and ground state.", "r²SCAN can choose the wrong magnetic order, or give one to a crystal that really has none."], "caution": "The crystal's structure or ground state is in some doubt; see the notes after the results.", "values": {"gap_slope_with_pressure_meV_per_GPa": -17.3, "gap_slope_with_log_volume_eV": 1.43, "least_direct_gap_slope_with_log_volume_eV": 1.42, "log_moment_slope_with_log_volume": 0.06, "hydrostatic_bulk_modulus_GPa": 82.7}, "structure": {"cell": {"a": 5.01, "b": 8.874, "c": 7.983, "beta": 120.29}, "sites": [["Na", "4e", 0.1527, 0.1429, 0.696], ["Cu", "2a", 0, 0, 0], ["Cu", "2d", 0.5, 0, 0.5], ["P", "4e", 0.3486, 0.6764, 0.3018], ["O", "4e", 0.075, 0.6247, 0.3242], ["O", "4e", 0.2913, 0.6062, 0.1093], ["O", "4e", 0.3427, 0.6484, 0.7842], ["O", "4e", 0.3319, 0.1345, 0.029]], "relaxed_in": "r²SCAN", "starting_structure": "a measured one from the Crystallography Open Database"}, "ground_state": {"method": "r²SCAN", "program": "dft", "energy_above_hull_meV_per_atom": 0, "band_gap_eV": 1.15, "magnetic_order": "antiferromagnetic"}, "notes_on_the_results": {"notes": ["With 2% less and more volume (steps of 0.02 in ln V), and the shape and atoms relaxed, in the same magnetic order, the pressure changes by +1.75 and −1.55 GPa, which is a bulk modulus of 82.7 GPa. Each 1% of volume changes a by 0.33%, b by 0.25% and c by 0.19%, and the angles too.", "The r²SCAN gap changes by −30 meV when squeezed and by +28 meV when stretched, so dE/d ln V is 1.43 eV and dE/dP is −17.3 meV per GPa.", "The least direct gap changes by −30 meV when squeezed and by +27 meV when stretched, so its dE/d ln V is 1.42 eV and its dE/dP is −17.1 meV per GPa.", "The integral of the spin density's size, which is 0.15 μB per atom, changes by −0.13% when squeezed and by +0.12% when stretched, so d ln m/d ln V is 0.06.", "The remaining notes are on the crystal's structure and ground state.", "Without a U, the gap in r²SCAN of a compound with moments on an open d shell can be several times too narrow."]}, "run_times": {"this_property": ["r²SCAN relaxation in a fixed cell, 7 runs (28 atoms, 120 k-points, spin-polarised): from 54 s (3 steps) to 1.9 min (5 steps) on 16 vCPUs, summing to 9.7 min.", "r²SCAN single point with band energies, 3 runs (28 atoms, 120 k-points, spin-polarised): from 34 s (bands at 61 k-points) to 36 s (bands at 63 k-points) on 16 vCPUs (AMD EPYC), summing to 1.8 min.", "Together these used 3.0 vCPU-hours."]}}